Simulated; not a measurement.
{"formula": "CuPt3O6", "space_group": "Cmmm", "property": "band gap", "method": {"name": "HSE06, without phonons or spin–orbit coupling", "program": "dft", "known_error": "In our tests on nine magnetic oxides of copper, HSE06's gap was always wider than the measured one, by 1.4 eV on average."}, "notes": ["HSE06 with spin–orbit coupling isn't set up here for magnets.", "Spin–orbit coupling, which is left out, may change this gap.", "Coordinates of k are in the reciprocal axes of the conventional cell.", "The remaining notes are on the crystal's structure and ground state.", "Without a U, r²SCAN can turn an insulating oxide or halide with moments into a metal.", "r²SCAN can give a metal moments that are too large, or that the real one lacks, and can choose the wrong order."], "caution": "The crystal's structure or ground state is in some doubt; see the notes after the results.", "values": {"band_gap_eV": 0.15, "gap_type": "direct", "valence_top_at": "zone-boundary point k = (0, 1, 0.5)", "conduction_bottom_at": "zone-boundary point k = (0, 1, 0.5)", "least_direct_gap_eV": 0.15, "band_gap_with_spin_orbit_eV": null, "sizes_of_the_largest_moments_within_atomic_spheres_μB": {"Cu": 0.78, "O": 0.11}}, "structure": {"cell": {"a": 7.157, "b": 9.98, "c": 3.13}, "sites": [["Cu", "2a", 0, 0, 0], ["Pt", "2b", 0.5, 0, 0], ["Pt", "4f", 0.25, 0.25, 0.5], ["O", "4j", 0, 0.1464, 0.5], ["O", "8p", 0.2074, 0.3716, 0]], "relaxed_in": "r²SCAN", "starting_structure": "a calculated one from the Open Quantum Materials Database"}, "ground_state": {"method": "r²SCAN", "program": "dft", "energy_above_hull_meV_per_atom": 0, "band_gap_eV": 0.0, "band_gap_with_spin_orbit_eV": 0.0, "magnetic_order": "ferromagnetic", "kind_of_order_is_decided_in_this_method": false}, "notes_on_the_results": {"notes": ["Both edges belong to the minority spin.", "The remaining notes are on the crystal's structure and ground state.", "The magnetic order is undecided, since the lowest states are too close to rank with confidence."]}, "run_times": {"this_property": ["HSE06 single point with band energies, 2 runs (10 atoms, 150 k-points, spin-polarised): 62 s (bands at 4 k-points) and 73 s (bands at 10 k-points) on 16 vCPUs (AMD EPYC).", "PBEsol+U single point, 2 runs (10 atoms, 45 k-points, spin-polarised): 7 to 9 s each on 4 vCPUs (AMD EPYC).", "PBEsol+U search for the lowest filling of the orbitals (10 atoms, 45 k-points, spin-polarised, light settings): 12 s on 4 vCPUs (AMD EPYC).", "HSE06 single point with band energies (10 atoms, 150 k-points, bands at 10 k-points, spin-polarised): 3.9 min on 16 vCPUs (AMD EPYC).", "Together these used 1.7 vCPU-hours."]}}